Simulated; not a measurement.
{"formula": "LaFe4Si4", "space_group": "I4/m", "property": "orbital make-up of the electronic states", "method": {"name": "r²SCAN, with Löwdin's projections of the states", "program": "our DFT code", "known_error": "In our tests on 61 crystals, our DFT code and VASP agreed within 0.05 eV on a centre and 1 point on a share nine times in ten, but another choice of orbitals often changes a share by 10 to 60% of itself, and typically moves a centre by 0.1 eV, or by 0.3 for an early metal's d and 0.7 for a metal's p."}, "notes": ["Our DFT code projects the states on free atoms' orbitals, made orthogonal by Löwdin's method, and our own script averages over energy, so counts and shares are approximate.", "A shell's centre is the mean energy of the middle 80% of its filled states, over all its element's atoms, and its marks are the means around their 10% and 90% points. Its count includes its share of the bonds, so a formally empty shell has one too.", "Energies are from the Fermi level, and states are counted down to −12 eV, or −17 for La 5d and Si 3p. A shell may have gaps between its marks, so its centre is a mean and needn't be a level. Weight in a distant band can pull a mark far out, and the centre too.", "Densities of states are of both spins, and are converged to about 5%, except beside narrow peaks and in dips. Those at the Fermi level are averaged over about 0.1 eV, so beside a steep edge they take in its tail.", "The rest of the states lies in shells that aren't named, such as most elements' outer s, or in no orbital, as between the atoms. Most metals' empty p shells aren't projected on, so their neighbours' counts and shares take in part of that weight.", "The d shell of La is wide enough to take in part of the neighbours' states, so its weight in the filled states and at the Fermi level can be too high.", "The f shell of La is empty in the free atom, so its count is mixed in from other states, and its weight in the filled states and at the Fermi level depends much on the projection.", "The remaining notes are on the crystal's structure and ground state.", "r²SCAN puts the magnetic metals Cr, Fe and Co too low in energy beside many of their compounds, so one that has been made can seem unstable, most of all where that element is among its competing phases.", "r²SCAN can give a metal moments that are too large, or that the real one lacks, and can choose the wrong order."], "values": {"filled_shells": {"La 5d": {"electrons_per_atom": 2.3, "centre_eV": -2.93, "lower_mark_eV": -8.6, "upper_mark_eV": -0.6}, "La 4f": {"electrons_per_atom": 0.2, "centre_eV": -1.69, "lower_mark_eV": -5.7, "upper_mark_eV": -0.2}, "Fe 3d": {"electrons_per_atom": 6.9, "centre_eV": -2.7, "lower_mark_eV": -4.9, "upper_mark_eV": -0.8}, "Si 3p": {"electrons_per_atom": 2.9, "centre_eV": -4.01, "lower_mark_eV": -7.6, "upper_mark_eV": -1.2}}, "states_at_the_fermi_level_per_eV_per_atom": 0.66, "mean_states_per_eV_per_atom_in_ranges_from_the_fermi_level": {"−1.5 to 0 eV": 0.63, "−0.3 to 0 eV": 0.52, "0 to 0.3 eV": 0.79, "0 to 1.5 eV": 0.64}, "shares_at_the_fermi_level_percent": {"Fe 3d": 68, "Si 3p": 12, "La 5d": 7, "La 4f": 2, "the rest": 10}, "states_at_the_fermi_level_per_eV_per_atom_of_its_element": {"La 5d": 0.44, "La 4f": 0.15, "Fe 3d": 1.01, "Si 3p": 0.18}}, "structure": {"cell": {"a": 7.967, "c": 4.252}, "sites": [["La", "2a", 0, 0, 0], ["Fe", "8h", 0.1098, 0.3972, 0], ["Si", "8h", 0.2131, 0.6662, 0]], "relaxed_in": "r²SCAN", "starting_structure": "a calculated one from the Alexandria database"}, "ground_state": {"method": "r²SCAN", "program": "our DFT code", "energy_above_hull_meV_per_atom": 63, "magnetic_order": "antiferromagnetic"}, "notes_on_the_results": {"notes": ["Within 1.5 eV of the Fermi level the density of states, per eV and atom and averaged over about 0.1 eV, is highest (1.04) at the upper end of that range. Within 1.5 eV of the Fermi level it is lowest (0.39) at −0.35 eV."]}, "run_times": {"this_property": ["Our DFT code, r²SCAN single point with density of states (18 atoms, 200 k-points, 1,296-point k-mesh for the density of states, spin-polarised): 48 s on 16 vCPUs (AMD EPYC)."]}}